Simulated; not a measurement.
{"formula": "ZrTi3V8", "space_group": "Cm", "property": "electric field gradients and quadrupole couplings", "method": {"name": "r²SCAN", "program": "dft", "known_error": "In our tests on 74 crystals, none a known magnet or with a U, 83 quadrupole couplings lay typically 10% from the measured ones, but small ones can be far off, and in four salts with nearly degenerate d orbitals Fe's Mössbauer splittings were mostly 1.6 to 3 times too large."}, "notes": ["The gradients are for atoms at rest. Vzz is the tensor's principal value of largest size. A coupling is the size of eQVzz/h, for the isotope's tabulated quadrupole moment Q (Stone, IAEA, INDC(NDS)-0833, 2021). A site's number counts its element's sites in the structure's order.", "The gradients are those of the magnetic state, whose order, uneven filling of the orbitals or slight distortion can give a site a gradient or an asymmetry that the structure's symmetry forbids. Where it makes a site's atoms differ, the largest is given. An NQR line leaves out the hyperfine field of that order, which would split it.", "The remaining notes are on the crystal's structure and ground state.", "r²SCAN can give a metal moments that are too large, or that the real one lacks, and can choose the wrong order."], "caution": "Some of these results are doubtful; see the notes after them.", "structure": {"cell": {"a": 8.947, "b": 5.142, "c": 8.106, "beta": 91.66}, "sites": [["Zr", "2a", 0, 0, 0], ["Ti", "2a", 0.0005, 0, 0.3833], ["Ti", "2a", 0.3329, 0, 0.5025], ["Ti", "2a", 0.3344, 0, 0.8721], ["V", "2a", 0.4934, 0, 0.1926], ["V", "2a", 0.6578, 0, 0.4398], ["V", "2a", 0.6608, 0, 0.938], ["V", "2a", 0.8414, 0, 0.6816], ["V", "4b", 0.0936, 0.2345, 0.6831], ["V", "4b", 0.257, 0.2506, 0.195]], "relaxed_in": "r²SCAN", "starting_structure": "a calculated one from the Alexandria database"}, "values": {"sites": {"Zr": {"Vzz_1e21_V_per_m2": 4.06, "asymmetry": 0.36, "isotope": "91Zr", "quadrupole_coupling_size_MHz": 17.3, "highest_NQR_line_MHz": 5.06}, "Ti1": {"Vzz_1e21_V_per_m2": 1.07, "asymmetry": 0.16, "isotope": "49Ti", "quadrupole_coupling_size_MHz": 6.37, "highest_NQR_line_MHz": 1.36}, "Ti2": {"Vzz_1e21_V_per_m2": -1.49, "asymmetry": 0.86, "isotope": "49Ti", "quadrupole_coupling_size_MHz": 8.9, "highest_NQR_line_MHz": 1.76}, "Ti3": {"Vzz_1e21_V_per_m2": -1.26, "asymmetry": 0.31, "isotope": "49Ti", "quadrupole_coupling_size_MHz": 7.5, "highest_NQR_line_MHz": 1.59}, "V1": {"Vzz_1e21_V_per_m2": 1.97, "asymmetry": 0.58, "Vzz_axis": "at 19° to its shortest bond (to V)", "isotope": "51V", "quadrupole_coupling_size_MHz": 2.48, "highest_NQR_line_MHz": 0.512}, "V2": {"Vzz_1e21_V_per_m2": 4.84, "asymmetry": 0.01, "Vzz_axis": "along c", "isotope": "51V", "quadrupole_coupling_size_MHz": 6.09, "highest_NQR_line_MHz": 1.31}, "V3": {"Vzz_1e21_V_per_m2": 3.02, "asymmetry": 0.91, "Vzz_axis": "at 33° to its shortest bond (to V)", "isotope": "51V", "quadrupole_coupling_size_MHz": 3.8, "highest_NQR_line_MHz": 0.742}, "V4": {"Vzz_1e21_V_per_m2": 2.07, "asymmetry": 0.26, "Vzz_axis": "at 15° to its shortest bond (to V)", "isotope": "51V", "quadrupole_coupling_size_MHz": 2.6, "highest_NQR_line_MHz": 0.554}, "V5": {"Vzz_1e21_V_per_m2": -2.71, "asymmetry": 0.3, "Vzz_axis": "at 65° to its shortest bond (to V)", "isotope": "51V", "quadrupole_coupling_size_MHz": 3.4, "highest_NQR_line_MHz": 0.722}, "V6": {"Vzz_1e21_V_per_m2": 0.76, "asymmetry": 0.3, "Vzz_axis": "at 72° to its shortest bond (to V)", "isotope": "51V", "quadrupole_coupling_size_MHz": 0.95, "highest_NQR_line_MHz": 0.202}}}, "ground_state": {"method": "r²SCAN", "program": "dft", "energy_above_hull_meV_per_atom": 91, "magnetic_order": "antiferromagnetic"}, "notes_on_the_results": {"notes": ["By Löwdin's projections, V2's d orbitals hold 4.08 electrons, and dxy + dx²−y² − (dxz + dyz)/2 − dz² is −0.18, with z along the axis of Vzz; V3's d orbitals hold 4.03 electrons, and dxy + dx²−y² − (dxz + dyz)/2 − dz² is −0.14, with z along the axis of Vzz; V5's d orbitals hold 4.08 electrons, and dxy + dx²−y² − (dxz + dyz)/2 − dz² is +0.08, with z along the axis of Vzz. These counts move charge from anions to cations, so they compare only between sites with like neighbours, and to about 0.03 electron. A positive imbalance makes Vzz more positive, but uneven p orbitals, which aren't counted, often outweigh it.", "At Zr, Ti1, Ti2 and Ti3, a coarser mesh of k-points may change the gradient by up to a quarter, or by 0.04 × 10²¹ V/m² where it is small.", "Where the asymmetry is near 1, Vzz's sign and axis say little.", "The remaining notes are on the crystal's structure and ground state.", "The crystal's relaxation began in space group P3m1 with 12 atoms in the primitive cell, and didn't keep that symmetry."]}, "run_times": {"this_property": ["r²SCAN single point with electric field gradients, 2 runs (24 atoms, spin-polarised): 5.4 min (240 k-points) and 10 min (504 k-points) on 16 vCPUs (AMD EPYC).", "r²SCAN single point (24 atoms, 288 k-points, spin-polarised): 7.1 min on 16 vCPUs (AMD EPYC).", "Together these used 6.0 vCPU-hours."]}}